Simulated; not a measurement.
{"formula": "ScPO4", "space_group": "I4_1/amd", "property": "point defect", "of": {"defect": "interstitial Sc"}, "method": {"name": "HSE06 supercell at one k-point, with the atoms held where r²SCAN left them after a search in PBEsol, and corrected for its size", "program": "VASP 6.6.1, with our DFT code for the band gap and the permittivities, and pydefect 0.10.1 for the correction"}, "notes": ["Charges from +3 to −1 were calculated, in a supercell of 96 atoms whose images lie 11.0 Å apart. There, at one mean-value k-point, away from Γ, VASP relaxed 15 defect structures with PBEsol, and then, with r²SCAN, the best at each charge that the defect held. A relaxation stops, often at its first step in the second functional, once it is predicted to gain under 4 meV more in the first or 8 meV in the second, and that gain is counted. One that runs out of steps may have up to 50 meV left. The size correction (after Kumagai and Oba) uses a static permittivity of 10.2 to 12.7 by axis.", "VASP then ran HSE06 on four of the defect's structures and on the perfect cell, with the atoms held. Those are the states that were stable in r²SCAN or might become so, with any other spin that lay lowest in PBEsol but that neither of the two could hold, and the hybrid hasn't tested any other charge. The valence-band top is the perfect cell's highest level, moved by r²SCAN's step from its k-point to the true top, and the gap of 6.7 eV is HSE06's by our DFT code.", "Where Sc has a partly filled d or f shell, its levels are less sure, since its structures and spins come from semilocal functionals, and a hybrid too can misplace such a shell.", "Each charge's spin was chosen at a k-point that splits degenerate levels, and in PBEsol unless another came close there, so a higher one may be the true one. Only its likeliest places were calculated, so a lower one may have been missed. Only the nearest neighbours are listed, so longer bonds may be left out.", "The remaining notes are on the crystal's structure and ground state.", "The gap in r²SCAN is typically 20 to 30% too narrow, by our tests."], "caution": "Some of these results are doubtful; see the notes after them.", "structure": {"origin_choice": 2, "cell": {"a": 6.591, "c": 5.793}, "sites": [["Sc", "4a", 0, 0.75, 0.125], ["P", "4b", 0, 0.25, 0.375], ["O", "16h", 0, 0.0698, 0.2065]], "relaxed_in": "r²SCAN", "starting_structure": "a measured one from the Crystallography Open Database"}, "values": {"host_band_gap_eV": 6.7, "stable_charges": [3, 2, 1, 0], "transition_levels": [{"charges": "+3/+2", "above_valence_band_eV": 3.81, "below_conduction_band_eV": 2.88}, {"charges": "+2/+1", "above_valence_band_eV": 4.42, "below_conduction_band_eV": 2.28}, {"charges": "+1/0", "above_valence_band_eV": 5.0, "below_conduction_band_eV": 1.7}]}, "ground_state": {"method": "r²SCAN", "program": "our DFT code", "energy_above_hull_meV_per_atom": 0, "magnetic_order": "none"}, "notes_on_the_results": {"notes": ["As the Fermi level rises through the gap, the defect's charge goes from +3 to +2, then +1, then 0. (+3/+2) lies 3.81 eV above the valence-band top and 2.88 eV below the conduction-band bottom. (+2/+1) lies 4.42 eV above the valence-band top and 2.28 eV below the conduction-band bottom. (+1/0) lies 5.00 eV above the valence-band top and 1.70 eV below the conduction-band bottom. No negative state was found to be stable in the gap.", "Counting from the valence-band top, the study from r²SCAN's energies, in the same gap, has (+3/+2) at 3.68 eV; (+2/+1) at 4.37 eV; (+1/0) at 4.84 eV.", "At a charge of +3, it has 6 O at 2.00 to 2.14 Å. At a charge of +2, with one unpaired electron and 90% of the atoms' spin on two Sc, it has 6 O at 2.03 to 2.40 Å. At a charge of +1, it has 5 O at 1.86 to 2.24 Å, and one P atom has moved 1.2 Å away from it. At a charge of 0, with one unpaired electron and 82% of the atoms' spin on two Sc, it has 6 O at 1.93 to 2.36 Å, and one P atom has moved 1.2 Å away from it.", "HSE06 often makes so wide a gap too narrow, by a few tenths of an eV or, in the widest, by over 2 eV, so levels may lie further from one edge or both than is given, and one just inside the true gap may be missed."], "on_the_method": {"known_error": "This sort of defect wasn't checked systematically, but donors' levels deeper than 0.1 eV were 0.3 eV from measured ones on average, and anion vacancies' 0.5 eV."}}, "run_times": {"this_property": ["Our DFT code, r²SCAN single point (12 atoms, 72 k-points): 6 s on 4 vCPUs (Intel Xeon Platinum 8375C).", "Our DFT code, HSE06 single point with band energies (12 atoms, 45 k-points, bands at 3 k-points): 20 s on 16 vCPUs (AMD EPYC).", "Our DFT code, r²SCAN single point with band energies (12 atoms, 192 k-points, bands at 4 k-points): 6 s on 4 vCPUs (AMD EPYC).", "Our DFT code, r²SCAN DFPT Γ-point phonons, permittivity and Born charges with their ground state (12 atoms, 72 k-points, further k-points of its own for the field's response): 12 s on 16 vCPUs (Intel Xeon).", "pydefect, finite-size charge corrections, 18 runs: 2 to 3 s each on 4 vCPUs (AMD EPYC), summing to 49 s.", "Its runs, timed or not, include those on the perfect crystal, and the semilocal search for the defect's structures."]}}